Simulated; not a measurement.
{"formula": "Rh2PdSn", "space_group": "P4/mmm", "property": "electric field gradients and quadrupole couplings", "method": {"name": "r²SCAN", "program": "our DFT code", "known_error": "In our tests on 74 crystals, 83 quadrupole couplings of various elements lay typically 10% from the measured ones, and within 25% four times in five, though small ones can be far off."}, "notes": ["The gradients are for atoms at rest. Vzz is the tensor's principal value of largest size. A coupling is the size of eQVzz/h, for the isotope's tabulated quadrupole moment Q (Stone, IAEA, INDC(NDS)-0833, 2021).", "Spin–orbit coupling is left out, which can move the gradients at and beside Sn. In our tests it moved some heavy elements' by next to nothing, and Bi's in Bi₂Se₃ by over half.", "The gradient at Pd is what is left of large parts that cancel. In our repeats of gradients over 0.3 × 10²¹ V/m² that passed our other checks, our DFT code's and VASP's sizes differed by over a quarter at 3 of 36 sites of Pd and 12 of 55 of Pt."], "caution": "Some of these results are doubtful; see the notes after them.", "values": {"sites": {"Rh": {"Vzz_1e21_V_per_m2": -3.98, "asymmetry": 0.44}, "Pd": {"Vzz_1e21_V_per_m2": -1.68, "asymmetry": 0.0, "Vzz_axis": "along c", "isotope": "105Pd", "quadrupole_coupling_size_MHz": 26.9, "highest_NQR_line_MHz": 8.06}, "Sn": {"Vzz_1e21_V_per_m2": -1.24, "asymmetry": 0.0}}}, "structure": {"cell": {"a": 4.039, "c": 3.773}, "sites": [["Rh", "2e", 0, 0.5, 0.5], ["Pd", "1a", 0, 0, 0], ["Sn", "1c", 0.5, 0.5, 0]], "relaxed_in": "r²SCAN", "starting_structure": "a calculated one from the Alexandria database"}, "ground_state": {"method": "r²SCAN", "program": "our DFT code", "energy_above_hull_meV_per_atom": 78, "magnetic_order": "none"}, "notes_on_the_results": {"notes": ["By Löwdin's projections, Pd's d orbitals hold 9.21 electrons, and dxy + dx²−y² − (dxz + dyz)/2 − dz² is +0.04, with z along the axis of Vzz. These counts move charge from anions to cations, so they compare only between sites with like neighbours, and to about 0.03 electron. A positive imbalance makes Vzz more positive, but uneven p orbitals, which aren't counted, often outweigh it.", "At Rh and Sn, a coarser mesh of k-points may change the gradient by up to a quarter, or by 0.04 × 10²¹ V/m² where it is small."]}, "run_times": {"this_property": ["Our DFT code, r²SCAN single point with electric field gradients (4 atoms, 16,000 k-points): 20 s on 16 vCPUs (Intel Xeon).", "Our DFT code, r²SCAN single point with electric field gradients (4 atoms, 6,000 k-points): 51 s on 4 vCPUs (Intel Xeon).", "Our DFT code, r²SCAN single point (4 atoms, 3,528 k-points): 32 s on 4 vCPUs (Intel Xeon).", "Together these used 11 vCPU-minutes."]}}